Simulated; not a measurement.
{"formula": "Ca4PdAg", "space_group": "C2/c", "property": "electric field gradients and quadrupole couplings", "method": {"name": "r²SCAN", "program": "our DFT code", "known_error": "In our tests on 74 crystals, 83 quadrupole couplings of various elements lay typically 10% from the measured ones, and within 25% four times in five, though small ones can be far off."}, "notes": ["The gradients are for atoms at rest. Vzz is the tensor's principal value of largest size. A coupling is the size of eQVzz/h, for the isotope's tabulated quadrupole moment Q (Stone, IAEA, INDC(NDS)-0833, 2021). A site's number counts its element's sites in the structure's order.", "The gradient at Pd is what is left of large parts that cancel. In our repeats of gradients over 0.3 × 10²¹ V/m² that passed our other checks, our DFT code's and VASP's sizes differed by over a quarter at 3 of 36 sites of Pd and 12 of 55 of Pt."], "caution": "Some of these results are doubtful; see the notes after them.", "values": {"sites": {"Ca1": {"Vzz_1e21_V_per_m2": -1.37, "asymmetry": 0.24, "Vzz_axis": "towards a neighbouring Pd", "isotope": "43Ca", "quadrupole_coupling_size_MHz": 1.35, "highest_NQR_line_MHz": 0.288}, "Ca2": {"Vzz_1e21_V_per_m2": -2.07, "asymmetry": 0.99, "isotope": "43Ca", "quadrupole_coupling_size_MHz": 2.04, "highest_NQR_line_MHz": 0.392}, "Pd": {"Vzz_1e21_V_per_m2": -6.51, "asymmetry": 0.66, "isotope": "105Pd", "quadrupole_coupling_size_MHz": 104, "highest_NQR_line_MHz": 29.1}, "Ag": {"Vzz_1e21_V_per_m2": 2.94, "asymmetry": 0.15}}}, "structure": {"cell": {"a": 9.466, "b": 13.82, "c": 6.685, "beta": 123.76}, "sites": [["Ca", "8f", 0.1218, 0.1764, 0.0951], ["Ca", "8f", 0.2049, 0.4398, 0.2736], ["Pd", "4e", 0, 0.0021, 0.25], ["Ag", "4e", 0, 0.6358, 0.25]], "relaxed_in": "r²SCAN", "starting_structure": "a guess, made by putting other elements into a known structure and scaling its cell"}, "ground_state": {"method": "r²SCAN", "program": "our DFT code", "energy_above_hull_meV_per_atom": 31, "magnetic_order": "none"}, "notes_on_the_results": {"notes": ["At Pd and Ag, a coarser mesh of k-points may change the gradient by up to a quarter, or by 0.04 × 10²¹ V/m² where it is small.", "Where the asymmetry is near 1, Vzz's sign and axis say little."]}, "run_times": {"this_property": ["Our DFT code, r²SCAN single point with electric field gradients, 2 runs (12 atoms): 18 s (240 k-points) and 19 s (504 k-points) on 16 vCPUs (Intel Xeon)."]}}